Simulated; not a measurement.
{"formula": "Mn3Pt", "space_group": "P-4m2", "property": "electric field gradients and quadrupole couplings", "method": {"name": "r²SCAN", "program": "dft", "known_error": "In our tests on 74 crystals, none a known magnet or with a U, 83 quadrupole couplings lay typically 10% from the measured ones, but small ones can be far off, and in four salts with nearly degenerate d orbitals Fe's Mössbauer splittings were mostly 1.6 to 3 times too large."}, "notes": ["The gradients are for atoms at rest. Vzz is the tensor's principal value of largest size. A coupling is the size of eQVzz/h, for the isotope's tabulated quadrupole moment Q (Stone, IAEA, INDC(NDS)-0833, 2021). A site's number counts its element's sites in the structure's order.", "Spin–orbit coupling is left out, which can move the gradients at and beside Pt. In our tests it moved some heavy elements' by next to nothing, and Bi's in Bi₂Se₃ by over half.", "The gradients are those of the magnetic state, whose order, uneven filling of the orbitals or slight distortion can give a site a gradient or an asymmetry that the structure's symmetry forbids. Where it makes a site's atoms differ, the largest is given. An NQR line leaves out the hyperfine field of that order, which would split it.", "The remaining notes are on the crystal's structure and ground state.", "r²SCAN can give a metal moments that are too large, or that the real one lacks, and can choose the wrong order.", "r²SCAN's large moments on Mn made several metals' volumes over 5% too large in our tests."], "caution": "Some of these results are doubtful; see the notes after them.", "values": {"sites": {"Mn1": {"Vzz_1e21_V_per_m2": 2.0, "asymmetry": 0.0, "Vzz_axis": "along c", "isotope": "55Mn", "quadrupole_coupling_size_MHz": 15.9, "highest_NQR_line_MHz": 4.78}, "Mn2": {"Vzz_1e21_V_per_m2": 2.49, "asymmetry": 0.89, "Vzz_axis": "at right angles to c", "isotope": "55Mn", "quadrupole_coupling_size_MHz": 19.8, "highest_NQR_line_MHz": 5.34}, "Pt": {"Vzz_1e21_V_per_m2": null}}}, "structure": {"cell": {"a": 3.807, "c": 4.023}, "sites": [["Mn", "1a", 0, 0, 0], ["Mn", "2g", 0, 0.5, 0.4818], ["Pt", "1b", 0.5, 0.5, 0]], "relaxed_in": "r²SCAN", "starting_structure": "a measured one from the Crystallography Open Database"}, "ground_state": {"method": "r²SCAN", "program": "dft", "energy_above_hull_meV_per_atom": 0, "magnetic_order": "antiferromagnetic"}, "notes_on_the_results": {"notes": ["In 10²¹ V/m², Vzz comes out as −2.26 (asymmetry 0.00) at Pt. That isn't given as a value, since it's what is left of large parts that cancel, on which our codes have disagreed.", "By Löwdin's projections, Mn1's d orbitals hold 5.55 electrons, and dxy + dx²−y² − (dxz + dyz)/2 − dz² is 0.00, with z along the axis of Vzz; Mn2's d orbitals hold 5.56 electrons, and dxy + dx²−y² − (dxz + dyz)/2 − dz² is +0.02, with z along the axis of Vzz. These counts move charge from anions to cations, so they compare only between sites with like neighbours, and to about 0.03 electron. A positive imbalance makes Vzz more positive, but uneven p orbitals, which aren't counted, often outweigh it.", "Where the asymmetry is near 1, Vzz's sign and axis say little.", "The remaining notes are on the crystal's structure and ground state.", "The crystal's relaxation began in space group Pm-3m with 4 atoms in the primitive cell, and didn't keep that symmetry.", "Learned potentials relaxed some other structures of this formula and put them higher, and DFT didn't calculate them, so one may still be lower."]}, "run_times": {"this_property": ["r²SCAN single point with electric field gradients, 2 runs (8 atoms, spin-polarised): 19 s (1,568 k-points) and 36 s (3,150 k-points) on 16 vCPUs (AMD EPYC).", "r²SCAN single point (8 atoms, 726 k-points, spin-polarised): 60 s on 4 vCPUs (AMD EPYC).", "Together these used 19 vCPU-minutes."]}}